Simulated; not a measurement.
{"formula": "Mg5ZnIn2", "space_group": "I4/mmm", "property": "relaxed structure and formation energy", "method": {"name": "r²SCAN", "program": "dft", "known_error": "On alloys and other crystals with few anions or none in our tests, it missed measured formation enthalpies by 0.05 eV per atom and volumes by 1.5% on average. Its competing phases and elements may have used any of our builds. Put on one zero, their energies agreed within 0.13 meV per atom in nine of ten, but about one magnetic run in fifty ended in another state."}, "notes": ["A learned potential took the relaxation's first steps, and DFT finished it. No distortion of lower symmetry was looked for, except any that an order of spins or orbitals brings, so the crystal may be unstable against one.", "The hull is built from a list of measured and predicted phases of these elements, in the same method. Most of those were relaxed by a learned potential and then loosely by DFT, which in a few left the potential's cell as it was.", "The states at the Fermi level are averaged over about 0.1 eV.", "A label such as Mg1 counts that element's sites, in the structure's order.", "The formation energy is relative to hcp Mg, hcp Zn and tetragonal In.", "Our list of phases has no other structure of this formula, so none was compared."], "structure": {"cell": {"a": 4.437, "c": 17.376}, "sites": [["Mg", "2a", 0, 0, 0], ["Mg", "8g", 0, 0.5, 0.1197], ["Zn", "2b", 0, 0, 0.5], ["In", "4e", 0, 0, 0.2486]], "relaxed_in": "r²SCAN", "before_relaxation": {"source": "a calculated one from the Alexandria database", "space_group": "I4/mmm", "cell": {"a": 4.433, "c": 17.88}, "sites": [["Mg", "2a", 0, 0, 0], ["Mg", "8g", 0, 0.5, 0.1192], ["Zn", "2b", 0, 0, 0.5], ["In", "4e", 0, 0, 0.2491]]}}, "values": {"formation_energy_eV_per_atom": -0.062, "energy_above_hull_meV_per_atom": 70, "cohesive_energy_eV_per_atom": 1.91, "band_gap_eV": 0.0, "states_at_fermi_level_per_eV_per_atom": 0.33, "unenhanced_sommerfeld_coefficient_mJ_per_K2_per_mol_of_atoms": 0.78, "density_g_per_cm3": 4.04, "volume_Å3_per_atom": 21.38, "magnetic_order": "none", "dimensions_of_bonding": 3, "is_polar": false, "nearest_neighbours_Å": {"Mg–Mg": 3.04, "Mg–Zn": 3.04, "In–In": 3.14}, "neighbours": {"Mg1": "8 Mg at 3.04 Å and 4 Zn at 3.14 Å [cuboctahedron]", "Mg2": "6 Mg (2 at 3.04 and 4 at 3.14 Å), 2 Zn at 3.04 Å and 4 In (2 at 3.15 and 2 at 3.19 Å) [cuboctahedron]", "Zn": "12 Mg (8 at 3.04 and 4 at 3.14 Å) [cuboctahedron]", "In": "4 In at 3.14 Å and 8 Mg (4 at 3.15 and 4 at 3.19 Å) [cuboctahedron]"}, "lowest_mixture_of_other_formulas": [{"formula": "Mg5In2", "space_group": "Ibam", "share_of_atoms": 0.438, "formation_energy_eV_per_atom": -0.119, "structure_is_from": "the Materials Project"}, {"formula": "Mg2In", "space_group": "P-62m", "share_of_atoms": 0.375, "formation_energy_eV_per_atom": -0.13, "structure_is_from": "the Materials Project"}, {"formula": "MgZn2", "space_group": "P6_3/mmc", "share_of_atoms": 0.188, "formation_energy_eV_per_atom": -0.165, "structure_is_from": "the Materials Project"}], "energy_above_that_mixture_meV_per_atom": 70}, "notes_on_the_results": {"notes": ["No moments survive from a start with parallel spins."]}, "run_times": {"relaxation_and_ground_state": ["The learned potential PET-MAD, first guess at the structure, which DFT may not use (8 atoms): 9 s on 4 vCPUs (AMD EPYC).", "r²SCAN single point, 4 runs (8 atoms): from 5 s (243 k-points, light settings) to 11 s (243 k-points, spin-polarised, light settings) on 4 vCPUs (AMD EPYC), summing to 34 s.", "r²SCAN relaxation (8 atoms, 243 k-points, 5 steps): 13 s on 4 vCPUs (AMD EPYC).", "r²SCAN relaxation (8 atoms, 512 k-points, 4 steps): 7 s on 16 vCPUs (AMD EPYC).", "r²SCAN single point with band energies (8 atoms, 243 k-points, bands at 127 k-points): 11 s on 4 vCPUs (AMD EPYC).", "Together these used 6.3 vCPU-minutes."]}}